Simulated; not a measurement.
{"formula": "K2LiNiCl6", "space_group": "R-3m", "property": "orbital make-up of the electronic states", "method": {"name": "r²SCAN+U (U = 2.4 eV on Ni), with Löwdin's projections of the states", "program": "our DFT code", "known_error": "In our tests on eleven compounds of Cr to Ni, VASP's U, which acts on other orbitals than our DFT code's, gave the d states 1 to 9 points more of the valence edge, in one made the lowest empty state another band's, and moved the d states' centre up by up to 0.4 eV and the anion's p down by up to 0.6 in the five where those were compared, while another choice of orbitals often changes a share by 10 to 60% of itself."}, "notes": ["Our DFT code projects the states on free atoms' orbitals, made orthogonal by Löwdin's method, and our own script averages over energy, so counts and shares are approximate.", "A shell's centre is the mean energy of the middle 80% of its filled states, over all its element's atoms, and its marks are the means around their 10% and 90% points. Its count includes its share of the bonds, so a formally empty shell has one too.", "Energies are from the Fermi level, and states are counted down to −12 eV, or −17 for K 3p and Cl 3p. A shell may have gaps between its marks, so its centre is a mean and needn't be a level. Weight in a distant band can pull a mark far out, and the centre too.", "The U lowers the filled states of the shell that it acts on and raises the empty ones, so these figures depend on its size.", "Densities of states are of both spins, and are converged to about 5%, except beside narrow peaks and in dips. Those at the Fermi level are averaged over about 0.1 eV, so beside a steep edge they take in its tail.", "The empty d shell of K isn't projected on, though those of Ca, Sr and Ba are. So the other atoms' figures take in part of that weight, and can read up to about a fifth higher than they would beside one of those three.", "The rest of the states lies in shells that aren't named, such as most elements' outer s, or in no orbital, as between the atoms. Most metals' empty p shells aren't projected on, so their neighbours' counts and shares take in part of that weight.", "The remaining notes are on the crystal's structure and ground state.", "r²SCAN+U can choose the wrong magnetic order, or give one to a crystal that really has none."], "caution": "The crystal's structure or ground state is in some doubt; see the notes after the results.", "values": {"filled_shells": {"K 3p": {"electrons_per_atom": 6.0, "centre_eV": -11.78, "lower_mark_eV": -11.8, "upper_mark_eV": -11.7}, "Ni 3d": {"electrons_per_atom": 8.2, "centre_eV": -3.37, "lower_mark_eV": -4.9, "upper_mark_eV": -1.4}, "Cl 3p": {"electrons_per_atom": 5.6, "centre_eV": -1.68, "lower_mark_eV": -3.6, "upper_mark_eV": -0.5}}, "states_at_the_fermi_level_per_eV_per_atom": 0.26, "mean_states_per_eV_per_atom_in_ranges_from_the_fermi_level": {"−1.5 to 0 eV": 1.17, "−0.3 to 0 eV": 0.38, "0 to 0.3 eV": 0.31, "0 to 1.5 eV": 0.066}, "shares_at_the_fermi_level_percent": {"Cl 3p": 85, "Ni 3d": 14, "the rest": 1}, "states_at_the_fermi_level_per_eV_per_atom_of_its_element": {"Ni 3d": 0.35, "Cl 3p": 0.36}}, "structure": {"cell": {"a": 6.775, "c": 35.314}, "sites": [["K", "6c", 0, 0, 0.1239], ["K", "6c", 0, 0, 0.2982], ["Li", "6c", 0, 0, 0.4152], ["Ni", "3a", 0, 0, 0], ["Ni", "3b", 0, 0, 0.5], ["Cl", "18h", 0.1609, 0.8391, 0.4617], ["Cl", "18h", 0.1624, 0.8376, 0.0395]], "relaxed_in": "r²SCAN+U (U = 2.4 eV on Ni)", "starting_structure": "a calculated one from the Alexandria database"}, "ground_state": {"method": "r²SCAN+U", "program": "our DFT code", "energy_above_hull_meV_per_atom": 65, "magnetic_order": "ferromagnetic", "kind_of_order_is_decided_in_this_method": false}, "notes_on_the_results": {"notes": ["Within 1.5 eV of the Fermi level the density of states, per eV and atom and averaged over about 0.1 eV, is highest (1.85) at −0.80 eV. It stays above half of that from −1.88 to −0.33 eV, which reaches beyond those 1.5 eV. Within 1.5 eV of the Fermi level it is lowest (0.000) at +1.30 eV.", "The remaining notes are on the crystal's structure and ground state.", "The magnetic order is undecided, since the lowest states are too close to rank with confidence.", "The electrons with a U may settle in several states, and this is the lowest that a search found in this cell.", "The crystal comes out as a metal with its U, which suits insulators: a U favours moments, and an order of charges or orbitals that would open a gap can be missed."]}, "run_times": {"this_property": ["Our DFT code, r²SCAN+U single point with density of states (20 atoms, 6×6×6 k-mesh, 12×12×12 k-mesh for the density of states, spin-polarised): 4.0 min on 16 vCPUs (Intel Xeon)."]}}